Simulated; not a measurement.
{"formula": "SrMoF7", "space_group": "P2_1", "property": "lattice thermal conductivity", "of": {"temperature_K": 600}, "method": {"name": "the phonons' Boltzmann equation by relaxation times, with three-phonon and isotope scattering but none by spins, and wave-like tunnelling between branches, on forces from r²SCAN+U", "program": "The DFT code and phono3py 4.13, with our own scripts for the force constants", "known_error": "In our tests near 300 K, some in PBEsol, crystals that were too anharmonic for this method or had imaginary modes came out at 0.3 to 4 times the measured value."}, "notes": ["The crystal is taken as perfectly ordered, and any mixing of its elements on one kind of site, as in a solid solution, would usually lower the conductivity, and greatly if their masses differ widely.", "The forces are those of the ferromagnetic state that was calculated, at 0 K. Heat that the spins carry is left out, and so is their scattering of phonons. That scattering would lower the lattice's part, above all where the spins are disordered. In our test at 300 K, MnF₂, MnO and MnTe, and NiO and Fe₂O₃ with a U, came out at 0.7 to 1.4 times their measured conductivities, but Cr₂O₃ at 3.4 times.", "Wavevectors q are in the reciprocal axes of the conventional cell.", "The remaining notes are on the crystal's structure and ground state.", "The gap in r²SCAN+U may be too narrow, but a U on Mo or W can also open a gap in a crystal that is really a metal.", "r²SCAN+U can choose the wrong magnetic order, or give one to a crystal that really has none.", "A U can give moments to a compound with one d electron that really has none, as it does the metal SrVO₃, and VO₂, whose ions really pair.", "With a U, an order of the d orbitals can distort a crystal far more than it really does."], "caution": "Some of these results are doubtful; see the notes after them.", "structure": {"cell": {"a": 4.887, "b": 7.178, "c": 6.654, "beta": 95}, "sites": [["Sr", "2a", 0.0334, 0, 0.3129], ["Mo", "2a", 0.4624, 0.9955, 0.7795], ["F", "2a", 0.1708, 0.9812, 0.9515], ["F", "2a", 0.1949, 0.8224, 0.6368], ["F", "2a", 0.2004, 0.1807, 0.6486], ["F", "2a", 0.302, 0.2836, 0.198], ["F", "2a", 0.309, 0.7107, 0.2279], ["F", "2a", 0.364, 0.5101, 0.9441], ["F", "2a", 0.4324, 0.4987, 0.4982]], "relaxed_in": "r²SCAN+U (U = 2.7 eV on Mo)", "starting_structure": "a guess, made by putting other elements into another crystal's structure, and relaxing or resizing it with learned potentials"}, "values": {}, "ground_state": {"method": "r²SCAN+U", "program": "dft", "energy_above_hull_meV_per_atom": 0, "magnetic_order": "ferromagnetic", "kind_of_order_is_decided_in_this_method": false}, "notes_on_the_results": {"notes": ["Those differ slightly, which adds to the error of any difference between the runs, and can by itself fail a check.", "The conductivity isn't settled, since the fitted force constants give imaginary phonons, among them a long sound wave of 9i cm⁻¹ at q = (0, 1/12, 0) (in the Brillouin zone of P2_1), with 43% of its kinetic energy on F, 29% on Mo and 28% on Sr, which may be the fit's error or a real instability.", "With the imaginary modes simply left out, phono3py gives 0.79 W/(m K) at 600 K, as a mean over directions, with principal values from 0.77 to 0.82. That is by relaxation times and tunnelling, and without four-phonon scattering. It may be far off, and counts as no value. In our test in DFT, five real crystals with modes of up to 110i cm⁻¹ came out at 0.3 to 1.9 times their measured conductivities.", "A separate calculation of its harmonic spectrum, by frozen waves, found no imaginary mode at its own wavevectors.", "The remaining notes are on the crystal's structure and ground state.", "The crystal's relaxation began in space group P2_1/m with 18 atoms in the primitive cell, and didn't keep that symmetry.", "The magnetic order is undecided, since the lowest states are too close to rank with confidence."]}, "run_times": {"this_property": ["Drawing of randomly displaced supercells: 3 s on 4 vCPUs (Intel Xeon).", "r²SCAN+U single point, 145 runs (spin-polarised): from 18 s (54 atoms, 12 k-points) to 5.9 min (90 atoms, 12 k-points) on 16 vCPUs (AMD EPYC), summing to 3.2 h.", "r²SCAN+U single point (90 atoms, 6 k-points, spin-polarised): 27 min on 16 vCPUs (AMD EPYC).", "PBEsol+U single point, 4 runs (18 atoms, spin-polarised): from 7 s (24 k-points, light settings) to 17 s (40 k-points) on 4 vCPUs (AMD EPYC), summing to 47 s.", "PBEsol+U single point (18 atoms, 168 k-points, spin-polarised): 20 s on 16 vCPUs (AMD EPYC).", "PBEsol+U search for the lowest filling of the orbitals, 2 runs (18 atoms, 12 k-points, spin-polarised, light settings): 6 s to 2.9 min each on 4 vCPUs (AMD EPYC).", "PBEsol+U relaxation (18 atoms, 40 k-points, spin-polarised, 11 steps): 36 s on 16 vCPUs (AMD EPYC).", "PBEsol+U single point with band energies, 2 runs (18 atoms, 168 k-points, spin-polarised): 21 s (bands at 27 k-points) and 31 s (bands at 109 k-points) on 16 vCPUs (AMD EPYC).", "PBEsol+U DFPT permittivity and Born charges with their ground state (18 atoms, 72 k-points, further k-points of its own for the field's response, spin-polarised): 57 s on 16 vCPUs (AMD EPYC).", "phono3py, harmonic phonons, after a fit of force constants to given forces (18 atoms, 441 q-points): 6.6 min on 16 vCPUs (Intel Xeon).", "phono3py, phonon Boltzmann transport by relaxation times with three-phonon scattering, after a fit of force constants to given forces (18 atoms, 441 q-points): 7.5 min on 16 vCPUs (Intel Xeon).", "Together these used 64 vCPU-hours."]}}